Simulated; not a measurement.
{"formula": "Li2PmYS4", "space_group": "P2/m", "property": "effective masses", "method": {"name": "r²SCAN without spin–orbit coupling or phonons, as the bare bands' conductivity masses, averaged over each edge's carriers at 300 K", "program": "Our DFT code and BoltzTraP2 26.3.1", "known_error": "We have no test with 4f electrons in the core, and in our tests against HSE06 with spin–orbit coupling, r²SCAN's mean masses were 8% off for the electrons of 12 semiconductors and 13% off for the holes of nine, which were mostly too light."}, "notes": ["A carrier's mass is the harmonic mean over directions.", "The distance to the next band is the least at one k-point, among the states within 0.1 eV of the edge.", "Real 4f levels, which are left out, can lie within the gap, and then take the place of a band edge.", "Coordinates of k are in the reciprocal axes of the conventional cell.", "The remaining notes are on the crystal's structure and ground state.", "Pm is calculated as trivalent, with its 4f electrons held in the core, so their moment and levels are left out. Its PAW file is pslibrary's, regenerated with an added f projector that was set by agreement with VASP.", "The gap in r²SCAN is usually too narrow, but the 4f levels that are left out, above all Pr's and Tb's, can really lie inside a wide gap, and make the real one narrower still."], "structure": {"cell": {"a": 6.605, "b": 3.967, "c": 6.875, "beta": 110.31}, "sites": [["Li", "1a", 0, 0, 0], ["Li", "1f", 0, 0.5, 0.5], ["Pm", "1e", 0.5, 0.5, 0], ["Y", "1g", 0.5, 0, 0.5], ["S", "2m", 0.2463, 0, 0.7423], ["S", "2n", 0.2492, 0.5, 0.2558]], "relaxed_in": "r²SCAN", "starting_structure": "a calculated one from the Alexandria database"}, "values": {"electron_mass_mₑ": 0.52, "electron_masses_by_direction_mₑ": {"at 2° from c": 0.48, "along b": 0.49, "at 2° from the normal to the bc plane": 0.59}, "electron_density_of_states_mass_mₑ": 0.82, "effective_density_of_conduction_states_at_300_K_per_cm3": 1.9e+19, "conduction_bottom_at": "zone-boundary point k = (0.5, 0.5, −0.5)", "distance_to_the_next_conduction_band_eV": 0.05, "hole_mass_mₑ": 0.98, "hole_masses_by_direction_mₑ": {"normal to the bc plane": 0.45, "along c": 2.3, "along b": 2.3}, "hole_density_of_states_mass_mₑ": 2.5, "effective_density_of_valence_states_at_300_K_per_cm3": 9.8e+19, "valence_top_at": "Γ", "distance_to_the_next_valence_band_eV": 0.11}, "ground_state": {"method": "r²SCAN", "program": "our DFT code", "energy_above_hull_meV_per_atom": 6, "magnetic_order_without_4f_moments": "none"}, "run_times": {"this_property": ["Our DFT code, r²SCAN single point with band energies, 2 runs (8 atoms, 54 k-points): 6 s (bands at 1 k-point) and 19 s (bands at 99 k-points) on 4 vCPUs (Intel Xeon).", "Our DFT code, r²SCAN single point with band energies, 4 runs (8 atoms, 54 k-points): from 9 s (bands at 278 k-points) to 13 s (bands at 258 k-points) on 16 vCPUs (Intel Xeon), summing to 42 s.", "BoltzTraP2, band interpolation and Boltzmann transport (8 atoms, 5 bands, 603 irreducible k-points): 9 s on 4 vCPUs (AMD EPYC).", "Together these used 13 vCPU-minutes."]}}